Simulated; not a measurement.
{"stack_from_the_bottom_up": "RhAl(110) | about 7.5 N atoms per nm² | RhAl(110)", "subject": "The electrical resistance and the adhesion of a join that holds foreign atoms, such as an etch, a precursor or the air leaves, as at the floor of a via in a chip's wiring.", "series": ["Conductors on both sides of about 7.5 N atoms per nm² (what changes is the conductor)", "About 7.5 foreign atoms per nm² between two crystals of RhAl(110) (what changes is their element)"], "method": {"structure": "Plane-wave PAW r²SCAN in our DFT code, at 0 K, with a smooth cutoff centred on 510 eV and no spin–orbit coupling. The slab has 105 atoms and 63 Å², with vacuum beyond it and a dipole correction. Its crystals share one plane lattice, at which each bulk was relaxed along the normal. Each lead's outer planes keep that bulk's spacing, and the upper ones move as one block. The rest was relaxed with 12 k-points in the plane and 0.2 eV of Gaussian smearing, without spin.", "search": "The learned potentials PET-MAD-XS and PET-MAD proposed forms, in 720 relaxations and short anneals. Those varied each crystal's translation and twin, the foreign atoms' places, those of a compound's unlike atoms, and the number of each lead's atoms at its face (by whole formula units), which come from or go to its bulk. 4 of 4 independent searches ended within 0.01 J/m² of PET-MAD's lowest. r²SCAN relaxed 12 forms, and the lowest that kept both leads' crystals whole is given, whose start PET-MAD had put 0.15 J/m² over its own. The faces, their orientation and the repeat were chosen, and the foreign atoms were kept at the join and from forming a gas's molecules, so their loss wasn't tried.", "resistance": "Landauer transmission at zero bias between two semi-infinite perfect crystals, from plane-wave PAW DFT in our DFT code, in r²SCAN, PBEsol and LAK (the meta-GGA of Lebeda, Aschebrock and Kümmel), all on one structure. The junction's potential comes from a slab of 205 atoms, with about 15 Å or more of each crystal, k-points that span 38 Å or more, a Gaussian smearing of 0.1 eV and no search for lower electronic states. Each crystal's potential comes from a bulk run of its own. The plane waves fade out smoothly around 510 eV in r²SCAN, 480 eV in PBEsol and 570 eV in LAK. The conductance per area, G, is averaged over the electrons' energies at 300 K, with the atoms at rest, and is summed over 86 inequivalent k-points in r²SCAN, on a fixed mesh of 14×12. With G₁ and G₂ the perfect crystals' ballistic conductances, the specific resistance is 1/G − (1/G₁ + 1/G₂)/2, a formula that takes the arriving electrons' directions to be randomised. 1 fΩ m² is 10⁻¹⁵ Ω m².", "adhesion": "The work of separation is the least that was found for a cut at the join, with the foreign atoms free to take any place on either face, so a fast crack may need more. The leads' atoms only relax after each such move, though that can rebuild a face. None comes from or goes to the bulk on parting, so the faces keep any vacancies of the join. The potentials relaxed 705 partings, and r²SCAN their best 6. Those came from two independent searches, whose works agreed within 0.01 J/m². They tried other places for the foreign atoms only in cuts that ran among them or within about a plane of the nearest, though then from any depth, and only relaxed the other cuts. Each half keeps the stack's plane lattice, and was shaken and relaxed by r²SCAN, with no other search for reconstructions. The energies are single points with 26 k-points and 0.15 eV of smearing, extrapolated to none, each with a search for lower electronic states, which tries other magnetic orders in r²SCAN only. PBEsol and RPBE use r²SCAN's structures, scaled evenly to their own mean volume of the two leads."}, "checks_and_errors": {"resistance": "This method missed its lab check. On sharp joins of 27 pairs of elemental metals, the main method differed from the resistances measured in cold, mostly sputtered multilayers by a factor of 1.8 on average, with 16 too high, and several off by over threefold. A magnet counted by a quarter of the sum of its two spins' resistances. Without the 4 pairs that mix most in those samples the mean factor was 1.6. Where two pairs' measurements differ by over 75%, it ordered them rightly 83% of the time. Through a layer of h-BN it was many orders of magnitude under the one measurement, whose transferred sheet may not have been in clean contact. We found no usable measurement for a conducting liner, a residue or a compound's join. As a second code, SIESTA with TBtrans repeated 88 of our smaller junctions in PBEsol, on the same structures and by the same formula. Of those, 53 had a liner or residue, and 81 were drawn at random. It gave no result on 2 more. It hadn't finished 2 more. Our DFT code's whole resistance differed from SIESTA's by a median 1.9%, and by at most 17%.", "adhesion": "Works of adhesion missed our lab check, on 12 similar pairs, nearly all with Cu. Clean cells at 0 K differed from the measurements, most of which were made hot, by 99% of their size on average (10 too high).", "our_tests_of_these_stacks": "In 12 stacks, longer leads with refined k-points moved the resistance by under 4%, but by 9% through graphene. In eight, denser k-points moved the work by under 1%. The structure is far less sure. Nearly tied forms have differed twofold in resistance. In ten such joins a repeat of 1.6 to 2 times the area, with nearly the same amount, changed the resistance by a median 11% and by up to 33%. It changed the work by a median 11% and by up to 43%, except that the weakest join's doubled. Those changes include any misses of the searches. In 12 drawn at random, a search of twice the effort from another seed ended over 0.01 J/m² lower twice and higher twice, by up to 0.09 J/m² (about 4% of a typical work). ", "limits": "A join with foreign atoms is in the lowest form that was found with the conductors' faces free to rearrange, and not as a process would leave it. Leads of one conductor are aligned or twinned, so their clean join has no ordinary grain boundary and little or no resistance, whereas two conductors' has its own. The repeat is too small for wide islands. Semilocal functionals can make an oxide or a halide conduct too well."}, "layers_in_r²SCAN": {"lower RhAl": {"crystal": "CsCl type", "surface_cells": 5, "principal_strains_in_the_plane_percent": [0.0, 0.0], "strain_along_the_normal_percent": 0.0}, "N": {"atoms": {"N": 5}, "atoms_per_nm2": 8.0, "range_of_their_heights_A": 0.0}, "upper RhAl": {"crystal": "CsCl type", "surface_cells": 5, "principal_strains_in_the_plane_percent": [0.0, 0.0], "strain_along_the_normal_percent": 0.0, "least_angle_between_its_closest_rows_and_those_of_the_crystal_below_deg": 0}, "the_conductor's_atoms_at_the_join_beyond_two_perfect_faces": 0}, "resistance": {"by_method": {"r²SCAN": {"conductance_per_fOhm_m2": 0.172, "perfect_crystal's_ballistic_conductance_per_fOhm_m2": 0.414, "percent_of_channels_reflected": 58.4, "change_in_the_resistance_on_every_other_k_point_percent": 0.7}, "PBEsol": {"conductance_per_fOhm_m2": 0.179, "perfect_crystal's_ballistic_conductance_per_fOhm_m2": 0.421, "percent_of_channels_reflected": 57.5, "change_in_the_resistance_on_every_other_k_point_percent": 0.3}, "LAK": {"conductance_per_fOhm_m2": 0.1614, "perfect_crystal's_ballistic_conductance_per_fOhm_m2": 0.403, "percent_of_channels_reflected": 60.0, "change_in_the_resistance_on_every_other_k_point_percent": 4.9}}, "range_across_methods_as_percent_of_their_mean": 14.7, "what_it_adds_to_a_via_of_10_by_10_nm_in_r²SCAN_ohm": 34.0}, "adhesion": {"the weakest cut": {"work_of_separation_J_m2": {"r²SCAN": 2.52, "PBEsol": 2.83, "RPBE": 1.86}, "N_atoms_on_each_half": {"lower": 2, "upper": 3}, "outer_layers_of_each_relaxed_half_ending_at_its_face": {"lower": "5 Al + 5 Rh / 5 Al + 5 Rh / 2 N", "upper": "5 Al + 5 Rh / 5 Al + 5 Rh + 3 N (over 1.3 Å)"}, "work_functions_of_the_parted_faces_in_r²SCAN_eV": {"lower half": 5.18, "upper half": 5.4}}}, "with_copper_for_comparison": {"Cu(111) | about 7.5 N atoms per nm² | Cu(111)": {"specific_resistance_fOhm_m2": {"r²SCAN": 1.45, "PBEsol": 1.42, "LAK": 1.49}, "work_of_separation_J_m2": {"r²SCAN": 2.31, "PBEsol": 2.48, "RPBE": 1.54}, "notes": ["On parting, 9 Cu of the leads moved by over 1 Å (up to 2.1), and the work includes whatever that rebuilding gains."]}}, "bonds_and_charges_in_r²SCAN": {"N": {"its_atoms": {"N": {"atoms": 5, "mean_bader_charge_e": -2.0}}, "their_neighbours": {"N-N": {"shortest_A": 2.98}, "N-Al": {"shortest_A": 2.05, "within_2.3_A": {"for_each_atom": 4.0, "mean_A": 2.05}}, "N-Rh": {"shortest_A": 2.15, "within_2.56_A": {"for_each_atom": 2.0, "mean_A": 2.15}}}, "the_leads'_atoms_that_it_touches_beyond_that_range": {"Al": {"atoms": 10, "mean_bader_charge_e": 2.23}, "Rh": {"atoms": 10, "mean_bader_charge_e": -1.43}}}, "the leads' deeper relaxed planes": {"lower RhAl": {"Al": {"atoms": 10, "mean_bader_charge_e": 2.17}, "Rh": {"atoms": 10, "mean_bader_charge_e": -2.06}}, "upper RhAl": {"Rh": {"atoms": 10, "mean_bader_charge_e": -2.06}, "Al": {"atoms": 10, "mean_bader_charge_e": 2.16}}}, "net_bader_charge_e_per_nm2": {"N": -15.9}}, "notes": ["From the bottom up, the repeat's layers of atoms around the N are 5 Al + 5 Rh / 5 Al + 5 Rh / 5 N / 5 Al + 5 Rh / 5 Al + 5 Rh, with 2.1, 1.4, 1.4 and 2.1 Å between their mean heights. The plane there that the fewest bonds between the leads' atoms cross has 31% as many as in the lower crystal, counting a bond as fading from 2.66 to 2.97 Å."], "structure": {"about": "The relaxed slab. Its first 20 atoms and its next 20 are perfect crystal, which the lower and the upper lead continue.", "cell_A": [[7.296, 0.0, 0.0], [2.432, 8.5984, 0.0], [0.0, 0.0, 33.0]], "atoms_A": [["Al", 7.296, 2.58, 8.606], ["Al", 2.432, 6.019, 8.606], ["Al", 2.432, 0.86, 8.606], ["Al", 4.864, 4.299, 8.606], ["Al", 7.296, 7.739, 8.606], ["Rh", 4.864, 1.72, 8.606], ["Rh", 7.296, 5.159, 8.606], ["Rh", 0.0, 0.0, 8.606], ["Rh", 2.432, 3.439, 8.606], ["Rh", 4.864, 6.879, 8.606], ["Al", 6.08, 0.86, 6.5], ["Al", 1.216, 4.299, 6.5], ["Al", 3.648, 7.739, 6.5], ["Al", 3.648, 2.58, 6.5], ["Al", 6.08, 6.019, 6.5], ["Rh", 3.648, 0.0, 6.5], ["Rh", 6.08, 3.439, 6.5], ["Rh", 8.512, 6.879, 6.5], ["Rh", 1.216, 1.72, 6.5], ["Rh", 3.648, 5.159, 6.5], ["Rh", 2.43, 3.428, 23.938], ["Rh", 4.862, 6.867, 23.938], ["Rh", 4.862, 1.708, 23.938], ["Rh", 7.294, 5.148, 23.938], ["Rh", 2.43, 8.587, 23.938], ["Al", 4.862, 4.288, 23.938], ["Al", 7.294, 7.727, 23.938], ["Al", 7.294, 2.568, 23.938], ["Al", 2.43, 6.007, 23.938], ["Al", 2.43, 0.848, 23.938], ["Rh", 3.646, 5.148, 26.044], ["Rh", 6.078, 8.587, 26.044], ["Rh", 6.078, 3.428, 26.044], ["Rh", 8.51, 6.867, 26.044], ["Rh", 1.214, 1.708, 26.044], ["Al", 6.078, 6.007, 26.044], ["Al", 6.078, 0.848, 26.044], ["Al", 1.214, 4.288, 26.044], ["Al", 3.646, 7.727, 26.044], ["Al", 3.646, 2.568, 26.044], ["Al", 3.643, 7.733, 14.958], ["Al", 3.643, 2.574, 14.958], ["Al", 6.075, 6.013, 14.958], ["Al", 6.075, 0.854, 14.957], ["Al", 1.211, 4.294, 14.958], ["Rh", 8.515, 6.885, 14.826], ["Rh", 1.219, 1.726, 14.826], ["Rh", 3.651, 5.165, 14.826], ["Rh", 3.651, 0.006, 14.826], ["Rh", 6.083, 3.446, 14.826], ["Al", 2.447, 6.04, 12.821], ["Al", 2.447, 0.881, 12.821], ["Al", 4.879, 4.321, 12.821], ["Al", 7.311, 7.76, 12.821], ["Al", 7.311, 2.601, 12.821], ["Rh", 7.305, 5.171, 12.791], ["Rh", 0.009, 0.012, 12.791], ["Rh", 2.441, 3.451, 12.791], ["Rh", 4.873, 6.891, 12.791], ["Rh", 4.873, 1.732, 12.791], ["Al", 1.219, 4.304, 10.704], ["Al", 3.651, 7.743, 10.704], ["Al", 3.651, 2.584, 10.704], ["Al", 6.083, 6.024, 10.704], ["Al", 6.083, 0.865, 10.704], ["Rh", 6.082, 3.441, 10.703], ["Rh", 8.514, 6.88, 10.703], ["Rh", 1.218, 1.721, 10.703], ["Rh", 3.65, 5.161, 10.703], ["Rh", 3.65, 0.002, 10.703], ["Rh", 8.515, 6.876, 17.719], ["Rh", 1.219, 1.717, 17.719], ["Rh", 3.651, 5.156, 17.719], ["Rh", 3.651, -0.003, 17.719], ["Rh", 6.083, 3.437, 17.719], ["Al", 3.64, 7.722, 17.583], ["Al", 3.641, 2.563, 17.582], ["Al", 6.072, 6.002, 17.583], ["Al", 6.072, 0.843, 17.583], ["Al", 1.208, 4.283, 17.583], ["Rh", 0.007, 0.001, 19.752], ["Rh", 2.439, 3.44, 19.752], ["Rh", 4.871, 6.879, 19.752], ["Rh", 4.871, 1.72, 19.752], ["Rh", 7.303, 5.16, 19.752], ["Al", 2.445, 0.87, 19.723], ["Al", 4.877, 4.309, 19.723], ["Al", 7.309, 7.748, 19.723], ["Al", 7.309, 2.589, 19.723], ["Al", 2.445, 6.029, 19.723], ["Rh", 1.216, 1.71, 21.841], ["Rh", 3.648, 5.149, 21.841], ["Rh", 6.08, 8.588, 21.841], ["Rh", 6.08, 3.429, 21.841], ["Rh", 8.512, 6.869, 21.841], ["Al", 3.65, 2.573, 21.839], ["Al", 6.082, 6.012, 21.839], ["Al", 6.082, 0.853, 21.839], ["Al", 1.218, 4.292, 21.839], ["Al", 3.65, 7.732, 21.839], ["N", 5.163, 2.143, 16.269], ["N", 2.731, 3.863, 16.269], ["N", 0.299, 0.423, 16.269], ["N", 5.163, 7.302, 16.269], ["N", 7.595, 5.582, 16.269]]}, "run_times": ["r²SCAN relaxation of a bulk crystal, in our DFT code (2 atoms): 10 s on 16 vCPUs (AMD EPYC).", "r²SCAN relaxation of the bulk crystals on their common plane lattice, in our DFT code (2 atoms): 7 s on 16 vCPUs (AMD EPYC 9R45).", "search for the stack's forms with the learned potentials PET-MAD-XS and PET-MAD, 4 runs (105 atoms): 1,228 to 1,924 s each on 16 vCPUs (AMD EPYC).", "r²SCAN relaxation of the stack, in our DFT code, 12 runs (101 to 105 atoms): 163 to 766 s each on 16 vCPUs (AMD EPYC, Intel Xeon).", "r²SCAN single point of a strained bulk crystal, in our DFT code (2 atoms): 21 s on 16 vCPUs (AMD EPYC).", "r²SCAN single point, in our DFT code, 3 runs (52 to 105 atoms): 945 to 3,684 s each on 16 vCPUs (Intel Xeon).", "search for the weakest cut with the learned potentials PET-MAD-XS and PET-MAD, 2 runs (105 atoms): 212 to 274 s each on 16 vCPUs (AMD EPYC).", "r²SCAN relaxation of one of the parted halves, in our DFT code, 12 runs (49 to 56 atoms): 54 to 309 s each on 16 vCPUs (AMD EPYC, Intel Xeon).", "PBEsol relaxation of a bulk crystal, in our DFT code (2 atoms): 12 s on 16 vCPUs (AMD EPYC).", "PBEsol single point, in our DFT code, 3 runs (52 to 105 atoms): 188 to 430 s each on 16 vCPUs (AMD EPYC, Intel Xeon).", "RPBE relaxation of a bulk crystal, in our DFT code (2 atoms): 14 s on 16 vCPUs (AMD EPYC).", "RPBE single point, in our DFT code, 3 runs (52 to 105 atoms): 307 to 566 s each on 16 vCPUs (AMD EPYC, Intel Xeon).", "r²SCAN transmission in our DFT code (205 atoms): 2,781 s on 32 vCPUs (Intel Xeon).", "PBEsol transmission in our DFT code (205 atoms): 2,442 s on 32 vCPUs (Intel Xeon).", "LAK transmission in our DFT code (205 atoms): 2,958 s on 32 vCPUs (Intel Xeon)."]}